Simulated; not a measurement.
{"formula": "Mg3NbPd4", "space_group": "P4/mmm", "property": "orbital make-up of the electronic states", "method": {"name": "r²SCAN, with Löwdin's projections of the states", "program": "our DFT code", "known_error": "In our tests on 61 crystals, our DFT code and VASP agreed within 0.05 eV on a centre and 1 point on a share nine times in ten, but another choice of orbitals often changes a share by 10 to 60% of itself, and typically moves a centre by 0.1 eV, or by 0.3 for an early metal's d and 0.7 for a metal's p."}, "notes": ["Our DFT code projects the states on free atoms' orbitals, made orthogonal by Löwdin's method, and our own script averages over energy, so counts and shares are approximate.", "A shell's centre is the mean energy of the middle 80% of its filled states, over all its element's atoms, and its marks are the means around their 10% and 90% points. Its count includes its share of the bonds, so a formally empty shell has one too.", "Energies are from the Fermi level, and states are counted down to −12 eV, or −17 for Nb 4d. A shell may have gaps between its marks, so its centre is a mean and needn't be a level. Weight in a distant band can pull a mark far out, and the centre too.", "Densities of states are of both spins, and are converged to about 5%, except beside narrow peaks and in dips. Those at the Fermi level are averaged over about 0.1 eV, so beside a steep edge they take in its tail."], "caution": "Some of these results are doubtful; see the notes after them.", "structure": {"cell": {"a": 2.958, "c": 14.382}, "sites": [["Mg", "1a", 0, 0, 0], ["Mg", "2g", 0, 0, 0.2438], ["Nb", "1b", 0, 0, 0.5], ["Pd", "2h", 0.5, 0.5, 0.1218], ["Pd", "2h", 0.5, 0.5, 0.3675]], "relaxed_in": "r²SCAN", "starting_structure": "a calculated one from the Alexandria database"}, "values": {"filled_shells": {"Nb 4d": {"electrons_per_atom": 4.2, "centre_eV": -2.19, "lower_mark_eV": -4.8, "upper_mark_eV": -0.3}, "Pd 4d": {"electrons_per_atom": 9.5, "centre_eV": -3.45, "lower_mark_eV": -4.8, "upper_mark_eV": -2.1}}, "states_at_the_fermi_level_per_eV_per_atom": 0.4, "mean_states_per_eV_per_atom_in_ranges_from_the_fermi_level": {"−1.5 to 0 eV": 0.45, "−0.3 to 0 eV": 0.38, "0 to 0.3 eV": 0.41, "0 to 1.5 eV": 0.44}, "shares_at_the_fermi_level_percent": {"Nb 4d": 42, "Pd 4d": 19, "the rest": 40}, "states_at_the_fermi_level_per_eV_per_atom_of_its_element": {"Nb 4d": 1.31, "Pd 4d": 0.15}}, "ground_state": {"method": "r²SCAN", "program": "our DFT code", "energy_above_hull_meV_per_atom": 31, "magnetic_order": "none"}, "notes_on_the_results": {"notes": ["Within 1.5 eV of the Fermi level the density of states, per eV and atom and averaged over about 0.1 eV, is highest (0.58) at −0.90 eV. Within 1.5 eV of the Fermi level it is lowest (0.31) at +1.45 eV.", "The rest of the states lies in shells that aren't named, such as most elements' outer s, or in no orbital, as between the atoms. At the Fermi level it is so large that the named shells are a poor description. Most metals' empty p shells aren't projected on, so their neighbours' counts and shares take in part of that weight."]}, "run_times": {"this_property": ["Our DFT code, r²SCAN single point with density of states (8 atoms, 432 k-points, 2,420-point k-mesh for the density of states): 12 s on 16 vCPUs (AMD EPYC)."]}}